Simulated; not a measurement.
{"formula": "Mn2Fe3V(PO4)6", "space_group": "R3", "property": "band gap and magnetic moments under pressure", "method": {"name": "r²SCAN+U (U = 1.7 eV on Mn, 2.5 eV on Fe and 1 eV on V), from cells of slightly less and more volume with the shape and atoms relaxed, at 0 K", "program": "dft", "known_error": "In our tests of r²SCAN on nine mostly stiff crystals without moments, the gap's dE/d ln V was on average 1.0 eV from the measured one and its dE/dP 7 meV per GPa, though a soft crystal's error per GPa can be many times that, and those tests say nothing of a magnet's slopes."}, "notes": ["The remaining notes are on the crystal's structure and ground state.", "In our tests on oxides, the gap in r²SCAN with a U missed measured ones by 0.5 eV on average, and was about as often too wide as too narrow.", "r²SCAN+U can choose the wrong magnetic order, or give one to a crystal that really has none."], "values": {"gap_slope_with_pressure_meV_per_GPa": -41.5, "gap_slope_with_log_volume_eV": 5.59, "least_direct_gap_slope_with_log_volume_eV": 5.7, "log_moment_slope_with_log_volume": 0.08, "hydrostatic_bulk_modulus_GPa": 135}, "structure": {"cell": {"a": 8.555, "c": 20.865}, "sites": [["Mn", "3a", 0, 0, -0.0008], ["Mn", "3a", 0, 0, 0.4996], ["Fe", "3a", 0, 0, 0.144], ["Fe", "3a", 0, 0, 0.3528], ["Fe", "3a", 0, 0, 0.6418], ["V", "3a", 0, 0, 0.8515], ["P", "9b", 0.0411, 0.6706, 0.9141], ["P", "9b", 0.0409, 0.3727, 0.4135], ["O", "9b", 0.0074, 0.1834, 0.8071], ["O", "9b", 0.0116, 0.8379, 0.9157], ["O", "9b", 0.0285, 0.1903, 0.424], ["O", "9b", 0.1427, 0.6771, 0.8541], ["O", "9b", 0.1427, 0.6836, 0.9755], ["O", "9b", 0.1436, 0.4677, 0.3542], ["O", "9b", 0.1644, 0.6839, 0.2428], ["O", "9b", 0.167, 0.4793, 0.743]], "relaxed_in": "r²SCAN+U (U = 1.7 eV on Mn, 2.5 eV on Fe and 1 eV on V)", "starting_structure": "a calculated one from the Materials Project"}, "ground_state": {"method": "r²SCAN+U", "program": "dft", "energy_above_hull_meV_per_atom": 18, "band_gap_eV": 0.92, "magnetic_order": "ferrimagnetic"}, "notes_on_the_results": {"notes": ["With 2% less and more volume (steps of 0.02 in ln V), and the shape and atoms relaxed, in the same magnetic order, the pressure changes by +2.79 and −2.60 GPa, which is a bulk modulus of 135 GPa. Each 1% of volume changes a by 0.29% and c by 0.42%.", "The r²SCAN+U gap changes by −114 meV when squeezed and by +110 meV when stretched, so dE/d ln V is 5.59 eV and dE/dP is −41.5 meV per GPa.", "The least direct gap changes by −117 meV when squeezed and by +112 meV when stretched, so its dE/d ln V is 5.70 eV and its dE/dP is −42.3 meV per GPa.", "The integral of the spin density's size, which is 0.68 μB per atom, changes by −0.17% when squeezed and by +0.17% when stretched, so d ln m/d ln V is 0.08. The net moment doesn't change."]}, "run_times": {"this_property": ["r²SCAN+U relaxation in a fixed cell, 5 runs (36 atoms, 98 k-points, spin-polarised): from 90 s (5 steps) to 2.6 min (8 steps) on 16 vCPUs (AMD EPYC), summing to 9.6 min.", "r²SCAN+U single point with band energies, 3 runs (36 atoms, 98 k-points, bands at 30 k-points, spin-polarised): 48 to 56 s each on 16 vCPUs (AMD EPYC), summing to 2.6 min.", "Together these used 3.3 vCPU-hours."]}}